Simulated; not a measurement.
{"formula": "Zr6PdZn", "space_group": "Pm-3", "property": "optical response and colour of a metal", "method": {"name": "r²SCAN", "program": "dft", "known_error": "In our tests on 21 metals, its reflectance near 633 nm missed the measured one by 4 percentage points in the median, but by 19 to 28 in copper, TiN and AuAl₂, and in an earlier test by 38 in VN."}, "notes": ["The spectrum is that of independent particles, without local fields or spin–orbit coupling. The free electrons' damping isn't calculated, but taken as 0.1 eV. The transitions between bands are smeared by 0.1 eV, and their lifetimes, which would smooth peaks and dips, are left out.", "A reflectance is a flat surface's at normal incidence, and the colour is that of its mirror reflection in daylight. They and ε are means over polarisations. The film is free-standing and has that mean ε, and the sunlight is AM1.5G. The sphere is far smaller than the wavelength, and a value for a range is a mean over photon energy.", "These are the figures of the magnetic order that is given, and can change much with that order. The plasma energy and colour can be far off if the moments are false.", "The lowest plasmon is taken as the first energy at which ε₁ rises through zero with an ε₂ under 2, or under 5 if that zero is sharp. The strongest peak of energy loss can lie far higher. Over 8 eV ε₁ often grazes zero, so the plasmon can be many eV wide, and another zero could have counted. Its energy hasn't been tested against measurement."], "caution": "The crystal's structure or ground state is in some doubt; see the notes after the results.", "values": {"unscreened_plasma_energy_of_free_electrons_eV": 3.83, "lowest_plasmon_eV": 15.56, "interband_onset_eV": null, "reflectance_percent": {"450 nm": 61, "550 nm": 67, "633 nm": 71, "650 nm": 71}, "permittivity_at_633_nm": {"ε1": -16, "ε2": 27}, "interband_ε2": {"0.5 eV": 75, "0.75 eV": 51, "1 eV": 46, "1.25 eV": 43, "1.5 eV": 43, "2 eV": 25, "3 eV": 10, "5 eV": 7.6}, "plasmonic_quality_−ε1/ε2_at_633_nm": 0.6, "colour_CIELAB": {"L*": 86, "a*": 2, "b*": 5, "C*": 5}, "sunlight_absorbed_by_an_opaque_piece_percent": 33, "daylight_through_a_10_nm_film_percent": 20, "absorption_of_a_small_sphere_in_water_um2_per_um3": {"400 to 700 nm": 15, "700 to 1350 nm": 3.3}, "mean_interband_ε2_from_800_to_2500_nm": 49}, "structure": {"cell": {"a": 5.48}, "sites": [["Zr", "6f", 0.2487, 0, 0.5], ["Pd", "1a", 0, 0, 0], ["Zn", "1b", 0.5, 0.5, 0.5]], "relaxed_in": "r²SCAN", "starting_structure": "a calculated one from the Alexandria database"}, "ground_state": {"method": "r²SCAN", "program": "dft", "energy_above_hull_meV_per_atom": 66, "magnetic_order": "ferromagnetic", "kind_of_order_is_decided_in_this_method": false}, "notes_on_the_results": {"notes": ["With the transitions between bands, the lowest plasmon lies at 15.56 eV, where the mean ε₁ rises through zero and ε₂, with the free electrons' part, is 0.65.", "The mean ε₂ of the transitions between bands is already over 1 at 0.3 eV, the lowest energy that is looked at, so no onset is given. A clear window, in which it stays under 1 just above the plasmon, is looked for only where the plasmon lies under 5 eV.", "The absorption of a small sphere of it in water has no strong, clear peak between 0.5 and 5 eV, but rises to 65 μm² per μm³ by 5 eV. The sphere's plasmon needs ε₁ near −3.5 and a small ε₂.", "The remaining notes are on the crystal's structure and ground state.", "Another structure of this formula, one from Alexandria in space group I4/mmm, lies 35 meV per atom below the crystal.", "The magnetic order is undecided, since the lowest states are too close to rank with confidence. DFT often gives a metal weak moments that the real one lacks, so this one's may not be real."]}, "run_times": {"this_property": ["r²SCAN single point with independent-particle optics (8 atoms, 9×9×9 k-mesh, 136 bands, k·p interpolation between the k-points, spin-polarised): 3.0 min on 4 vCPUs (Intel Xeon)."]}}